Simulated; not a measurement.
{"formula": "Tl2TmYS4", "space_group": "P2/m", "property": "electric field gradients and quadrupole couplings", "method": {"name": "r²SCAN+rVV10", "program": "our DFT code", "known_error": "In our tests on 74 crystals, 83 quadrupole couplings of various elements lay typically 10% from the measured ones, and within 25% four times in five, though small ones can be far off."}, "notes": ["The gradients are for atoms at rest. Vzz is the tensor's principal value of largest size. A coupling is the size of eQVzz/h, for the isotope's tabulated quadrupole moment Q (Stone, IAEA, INDC(NDS)-0833, 2021). A site's number counts its element's sites in the structure's order.", "Spin–orbit coupling is left out, which can move the gradients at and beside Tl. In our tests it moved some heavy elements' by next to nothing, and Bi's in Bi₂Se₃ by over half.", "We haven't compared a gradient at Tl1 and Tl2 with measurement, so the known error doesn't cover it.", "Any hyperfine field from the 4f moments of Tm is left out.", "The remaining notes are on the crystal's structure and ground state.", "Tm is calculated as trivalent, with its 4f electrons held in the core, so their moment and levels are left out. Its PAW file is pslibrary's, regenerated with an added f projector that was set by agreement with VASP.", "Tm's empty 4f level may really lie below the conduction band, and narrow the gap.", "The gap in r²SCAN+rVV10 is typically 20 to 30% too narrow, by our tests.", "With spin–orbit coupling a gap in r²SCAN+rVV10 is usually too narrow, so it needn't be nearer the real one than the gap without.", "The ground state's values with spin–orbit coupling are our DFT code's without it, plus the changes that VASP finds in r²SCAN, since our DFT code can't add it with our PAW files that hold 4f electrons in the core."], "caution": "The crystal's structure or ground state is in some doubt; see the notes after the results.", "structure": {"cell": {"a": 6.86, "b": 3.959, "c": 7.803, "beta": 107.03}, "sites": [["Tl", "1a", 0, 0, 0], ["Tl", "1e", 0.5, 0.5, 0], ["Tm", "1f", 0, 0.5, 0.5], ["Y", "1g", 0.5, 0, 0.5], ["S", "2m", 0.2289, 0, 0.6977], ["S", "2n", 0.2632, 0.5, 0.3007]], "relaxed_in": "r²SCAN+rVV10", "starting_structure": "a calculated one from the Alexandria database"}, "values": {"sites": {"Tl1": {"Vzz_1e21_V_per_m2": -8.13, "asymmetry": 0.01}, "Tl2": {"Vzz_1e21_V_per_m2": -7.73, "asymmetry": 0.0}, "Tm": {"Vzz_1e21_V_per_m2": null}, "Y": {"Vzz_1e21_V_per_m2": 1.83, "asymmetry": 0.2}, "S1": {"Vzz_1e21_V_per_m2": 1.03, "asymmetry": 0.31, "Vzz_axis": "at 56° to its shortest bond (to Tm)", "isotope": "33S", "quadrupole_coupling_size_MHz": 1.73, "highest_NQR_line_MHz": 0.879}, "S2": {"Vzz_1e21_V_per_m2": 1.21, "asymmetry": 0.25, "Vzz_axis": "at 54° to its shortest bond (to Tm)", "isotope": "33S", "quadrupole_coupling_size_MHz": 2.04, "highest_NQR_line_MHz": 1.03}}}, "ground_state": {"method": "r²SCAN+rVV10", "program": "our DFT code", "energy_above_hull_meV_per_atom": 1, "magnetic_order_without_4f_moments": "none"}, "notes_on_the_results": {"notes": ["In 10²¹ V/m², Vzz comes out as +3.21 (asymmetry 0.17) at Tm. That isn't given as a value, since the 4f electrons are frozen as a round shell, which leaves out their own gradient.", "By Löwdin's projections, S1's p orbital along the axis of Vzz holds 1.56 electrons, and the two across it 1.60 each on average; S2's p orbital along the axis of Vzz holds 1.56 electrons, and the two across it 1.60 each on average. These counts move charge from anions to cations, so they compare only between sites with like neighbours, and to about 0.03 electron. In our tests an imbalance of under 0.2 electron followed the gradient poorly.", "The remaining notes are on the crystal's structure and ground state.", "The ground state's band edges weren't searched for again with spin–orbit coupling, so its gap with that may be too wide."]}, "run_times": {"this_property": ["Our DFT code, r²SCAN+rVV10 single point with electric field gradients (8 atoms, 200 k-points): 27 s on 4 vCPUs (Intel Xeon).", "Our DFT code, r²SCAN+rVV10 single point (8 atoms, 200 k-points): 39 s on 4 vCPUs (Intel Xeon).", "Together these used 4.4 vCPU-minutes."]}}